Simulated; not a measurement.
{"formula": "RbHoO2", "space_group": "R-3m", "property": "electronic permittivity and Born charges", "method": {"name": "HSE06 perturbation theory, with the ions held, on the structure from r²SCAN", "program": "our DFT code", "known_error": "In our tests of HSE06 on 19 crystals without moments, the electronic permittivity was typically 2% from the measured one, and at worst 35% too low, but no tested crystal had 4f in the core."}, "notes": ["The indices and the reflectance, at normal incidence, hold well below the gap and above the vibrations, and the polarisability is by Clausius and Mossotti's relation. A single permittivity is a mean over directions, and the single index and the reflectance follow from the mean electronic permittivity. The principal indices are listed lowest first, and the birefringence is their spread.", "Tensors have x along a and y in the plane of a and b, and a Born tensor is that of the atom at its site's listed position, with a row for each direction of the field.", "The structure's stability wasn't tested in HSE06.", "The remaining notes are on the crystal's structure and ground state.", "Ho is calculated as trivalent, with its 4f electrons held in the core, so their moment and levels are left out. Its PAW file is pslibrary's, regenerated with an added f projector that was set by agreement with VASP.", "The gap in r²SCAN is usually too narrow, but the 4f levels that are left out, above all Pr's and Tb's, can really lie inside a wide gap, and make the real one narrower still."], "values": {"electronic_permittivity": 3.33, "refractive_index": 1.82, "principal_refractive_indices": [1.768, 1.853, 1.853], "birefringence": 0.085, "reflectance_below_the_gap": 0.085, "electronic_polarisability_Å3_per_formula_unit": 7.02, "electronic_permittivity_tensor": [[3.43, 0, 0], [0, 3.43, 0], [0, 0, 3.13]], "born_charges_e": [{"site": "Rb", "mean": 1.27, "tensor": [[1.07, 0, 0], [0, 1.07, 0], [0, 0, 1.68]]}, {"site": "Ho", "mean": 3.59, "tensor": [[4.11, 0, 0], [0, 4.11, 0], [0, 0, 2.54]]}, {"site": "O", "mean": -2.43, "tensor": [[-2.59, 0, 0], [0, -2.59, 0], [0, 0, -2.11]]}]}, "structure": {"cell": {"a": 3.456, "c": 19.498}, "sites": [["Rb", "3a", 0, 0, 0], ["Ho", "3b", 0, 0, 0.5], ["O", "6c", 0, 0, 0.225]], "relaxed_in": "r²SCAN", "starting_structure": "a measured one from the Crystallography Open Database"}, "ground_state": {"method": "r²SCAN", "program": "our DFT code", "energy_above_hull_meV_per_atom": 0, "magnetic_order_without_4f_moments": "none"}, "notes_on_the_results": {"notes": ["The field's first k-mesh was too coarse, so HSE06's response is from a finer one."]}, "run_times": {"this_property": ["Our DFT code, HSE06 single point (4 atoms, 49 k-points): 8 s on 16 vCPUs (Intel Xeon).", "Our DFT code, HSE06 DFPT permittivity and Born charges with their ground state (4 atoms, 49 k-points): 2.1 min on 16 vCPUs (Intel Xeon).", "Our DFT code, HSE06 DFPT permittivity and Born charges with their ground state (4 atoms, 196 k-points, 256-point k-mesh for the field's response in a reduced basis, 672-point k-mesh for the sum of the electric susceptibility, 4×4×4 k-mesh for the exact exchange in that response): 8.2 min on 32 vCPUs (Intel Xeon).", "Together these used 5.0 vCPU-hours."]}}